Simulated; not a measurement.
{"formula": "Sc6RhBi2", "space_group": "P-62m", "property": "magnetic moments under pressure", "method": {"name": "r²SCAN, from cells of slightly less and more volume with the shape and atoms relaxed, at 0 K", "program": "dft", "known_error": "In our tests of r²SCAN on three strongly magnetic metals, the net moment's fall with pressure was within 12% of the measured one in two of them, but three times too small in YFe₂, and in 29 crystals whose d ln m/d ln V was 1 or more, another meta-GGA found no magnetic order in half, and typically differed by a factor of two in the rest."}, "notes": ["The values leave out spin–orbit coupling."], "caution": "The crystal's structure or ground state is in some doubt; see the notes after the results.", "values": {"log_moment_slope_with_log_volume": 0.53, "hydrostatic_bulk_modulus_GPa": 74.0}, "structure": {"cell": {"a": 7.816, "c": 3.955}, "sites": [["Sc", "3f", 0.39, 0, 0], ["Sc", "3g", 0.7646, 0, 0.5], ["Rh", "1a", 0, 0, 0], ["Bi", "2d", "1/3", "2/3", 0.5]], "relaxed_in": "r²SCAN", "starting_structure": "a calculated one from the Open Quantum Materials Database"}, "ground_state": {"method": "r²SCAN", "program": "dft", "energy_above_hull_meV_per_atom": 10, "magnetic_order": "ferromagnetic"}, "notes_on_the_results": {"notes": ["With 2% less and more volume (steps of 0.02 in ln V), and the shape and atoms relaxed, in the same magnetic order, the pressure changes by +1.55 and −1.41 GPa, which is a bulk modulus of 74.0 GPa. Each 1% of volume changes a by 0.30% and c by 0.40%.", "The integral of the spin density's size, which is 0.41 μB per atom, changes by −1.18% when squeezed and by +0.92% when stretched, so d ln m/d ln V is 0.53. The net moment changes by −0.028 and +0.021 μB per formula unit.", "The remaining notes are on the crystal's structure and ground state.", "DFT often gives a metal weak moments that the real one lacks, so this one's may not be real."]}, "run_times": {"this_property": ["r²SCAN relaxation in a fixed cell, 5 runs (9 atoms, 637 k-points, spin-polarised): from 31 s (1 step) to 67 s (4 steps) on 16 vCPUs (Intel Xeon), summing to 4.1 min."]}}